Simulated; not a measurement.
{"material": "Pm-3m YPd₃(111) on P4/mmm NbIr(101)", "family": "joints between two conductors", "design": {"substrate": "NbIr", "film": "YPd3", "fit": 1}, "method": "One abrupt interface between two stoichiometric slabs in vacuum, at 0 K, with the film strained to the substrate. Indices are on the axes of each space group's standard setting. Each crystal was relaxed beforehand in r²SCAN+rVV10 in VASP. The learned potential PET-MAD ranked its faces and endings, and with D3 chose the arrangement, and but for magnetic metals and some other magnets set the film's thinning and inner displacements and each slab's far face, which DFT holds as they are. r²SCAN+rVV10 in our DFT code (PAW, 480 eV, dipole correction) relaxed up to 6 Å on each side of the interface, and the same atoms of each slab alone, for up to three pairs of endings. The values are those of the pair with the highest work of separation less the cost of its two cuts, which is the potential's less what the bare slabs gain in DFT.", "check_against_measurements": {"summary": "The works were compared with published values for 30 pairs. The 6 pairs of solid elements, whose values rest on estimated surface energies, were 0.27 J/m² off (root mean square), but the 24 of a metal on a carbide, nitride or boride, mostly measured as liquid drops and then raised by 28% (the median by which the solid metals' calculated surface energies exceed their liquids' measured surface tensions), were 1.3 J/m² too high on average, and their differences hardly beat predicting none (1.15 against 1.26 J/m²). The work functions of 41 faces, nearly all of elements, were 0.31 eV off, and 0.11 eV too low on average. Works between other compounds, and the distance, are unchecked. About a fifth of the library was added after this comparison: most of its magnets, ordered alloys and semimetals, every crystal of over 24 atoms, and those with Pr, Nd or a noble gas.", "properties": {"work of separation": {"bar": "missed, with an error in a change of 1.18 J/m², against a bar of 0.45 and 1.44 for predicting no change", "least_change_taken_as_resolved": "1.45 J/m²"}, "contact potential": {"bar": "missed, with an error in a change of 0.41 eV, against a bar of 0.30 and 0.82 for predicting no change", "least_change_taken_as_resolved": "0.45 eV"}}}, "warnings": ["Nothing tests how far the two crystals would react in time, or whether this interface could be grown. Other faces, endings or oxygen contents can give very different values."], "substrate": {"formula": "NbIr", "space_group": "P4/mmm", "lattice_lengths_A": [2.853, 2.853, 3.857], "face": "(101)", "cells_in_the_ending": 1, "outer_planes_before_relaxing": "NbIr, NbIr at 2.3 Å", "on_the_relaxed_bare_face": "each element's outermost atom lies at a depth of 0.0 Å for Nb and 0.2 Å for Ir", "bare_work_function_eV": 4.39}, "film": {"formula": "YPd3", "space_group": "Pm-3m", "lattice_lengths_A": [4.083, 4.083, 4.083], "face": "(111)", "cells_in_the_ending": 1, "outer_planes_before_relaxing": "YPd₃, YPd₃ at 2.4 Å", "on_the_relaxed_bare_face": "each element's outermost atom lies at a depth of 0.0 Å for Y and 0.2 Å for Pd", "note": "The lattice lengths are the unstrained crystal's, and the bare levels the strained film's.", "bare_work_function_eV": 4.13}, "fit": "1 cell of YPd₃(111) on 2 of NbIr(101), with [10-1] along [1-1-1], in 27.4 Å² and 44 atoms; the film is strained by −1.2% and −4.1% in the plane and +2.2% along its normal", "values": {"work_of_separation_J_per_m2": 3.94, "shortest_distance_across_A": 2.74, "contact_potential_eV": -0.26}, "standard_errors": {}, "definitions": {"work_of_separation_J_per_m2": "The energy to part the interface into two relaxed slabs, with the film still strained.", "shortest_distance_across_A": "The shortest distance between an atom of the substrate and one of the film.", "contact_potential_eV": "The film's work function less the substrate's, on the bare faces that join."}, "search": ["the learned potential PET-MAD, with D3's dispersion, relaxed 32 placings, and has a work of separation of 4.16 J/m² for this one", "NbIr ends, before relaxing and in one cell of its face, in NbIr, NbIr at 2.3 Å", "YPd₃ ends, before relaxing and in one cell of its face, in YPd₃, YPd₃ at 2.4 Å", "NbIr's (101) is (111) on the fcc-like axes that are often used for it"], "other_endings": [], "bonding": "shortest distance across 2.74 Å (Pd–Nb, the film's atom first); contacts within 1.17 times their covalent radii and 0.7 Å of both atoms' shortest: Pd–Nb 18.3 per nm² at 2.74–2.87 Å, Pd–Ir 14.6 per nm² at 2.88–2.98 Å, Y–Ir 7.3 per nm² at 3.00 Å, Y–Nb 3.7 per nm² at 3.16 Å", "structure": {"cell_A": [[2.853, 4.797, 0.0], [-2.853, 4.797, 0.0], [0.0, 0.0, 38.4]], "symbols": "Nb Ir Nb Ir Nb Ir Nb Ir Nb Ir Nb Ir Nb Ir Nb Ir Nb Ir Nb Ir Nb Ir Nb Ir Y Pd Pd Pd Y Pd Pd Pd Y Pd Pd Pd Y Pd Pd Pd Y Pd Pd Pd", "substrate_atoms": 24, "positions_from_the_learned_potential_A": [[0.0, 0.37, 7.36], [1.43, 2.77, 7.55], [-0.0, 2.82, 9.8], [-1.43, 5.25, 9.58], [0.0, 4.51, 12.02], [-1.43, 6.9, 12.02], [0.0, 1.4, 14.32], [1.43, 3.8, 14.32], [0.0, 3.13, 16.63], [-1.41, 5.5, 16.65], [0.0, 0.08, 18.84], [1.44, 2.54, 18.86], [0.0, 5.17, 7.36], [-1.42, 2.77, 7.55], [-0.0, 7.61, 9.8], [1.43, 5.25, 9.58], [-0.0, 9.3, 12.02], [1.43, 6.9, 12.02], [-0.0, 6.2, 14.32], [-1.43, 3.8, 14.32], [0.0, 7.91, 16.59], [1.41, 5.5, 16.65], [-0.0, 4.98, 19.05], [-1.43, 2.53, 18.87], [0.01, 5.01, 31.04], [0.0, 0.22, 30.82], [-1.42, 2.62, 30.82], [1.43, 2.62, 30.82], [0.0, 1.84, 28.47], [0.0, 6.63, 28.52], [1.41, 4.25, 28.52], [-1.41, 4.25, 28.52], [0.0, 8.25, 26.11], [0.0, 3.45, 26.11], [-1.42, 5.85, 26.11], [1.43, 5.85, 26.11], [0.0, 5.07, 23.7], [0.0, 0.28, 23.72], [-1.43, 2.67, 23.74], [1.43, 2.67, 23.74], [0.01, 1.92, 21.4], [0.0, 6.67, 21.27], [1.5, 4.25, 21.26], [-1.49, 4.24, 21.26]], "relaxed_positions_A": [[0.0, 0.37, 7.36], [1.43, 2.77, 7.55], [-0.0, 2.82, 9.8], [-1.43, 5.25, 9.58], [0.0, 4.51, 12.02], [-1.43, 6.9, 12.02], [0.0, 1.4, 14.32], [1.43, 3.8, 14.32], [0.0, 3.07, 16.61], [-1.41, 5.47, 16.66], [0.0, 0.11, 18.83], [1.44, 2.51, 18.85], [0.0, 5.17, 7.36], [-1.42, 2.77, 7.55], [-0.0, 7.61, 9.8], [1.43, 5.25, 9.58], [0.0, 9.3, 12.02], [1.43, 6.9, 12.02], [0.0, 6.2, 14.32], [-1.43, 3.8, 14.32], [0.0, 7.87, 16.56], [1.41, 5.47, 16.66], [0.0, 4.98, 19.09], [-1.44, 2.51, 18.85], [0.0, 5.01, 31.06], [0.0, 0.22, 30.84], [-1.43, 2.61, 30.84], [1.43, 2.61, 30.84], [0.0, 1.83, 28.49], [0.0, 6.62, 28.54], [1.41, 4.24, 28.54], [-1.41, 4.24, 28.54], [0.0, 8.24, 26.13], [0.0, 3.45, 26.13], [-1.43, 5.85, 26.13], [1.43, 5.85, 26.13], [0.0, 5.06, 23.73], [0.0, 0.26, 23.73], [-1.43, 2.66, 23.74], [1.43, 2.66, 23.74], [0.0, 1.92, 21.42], [0.0, 6.66, 21.27], [1.49, 4.25, 21.27], [-1.49, 4.25, 21.27]], "largest_force_eV_per_A": 0.027}, "run_times": ["structure search with the learned potential PET-MAD and D3 (44 atoms): 69 s on 16 vCPUs (AMD EPYC).", "r²SCAN+rVV10 relaxation of a slab in our DFT code, 3 runs (20 to 44 atoms): 30 to 241 s each on 16 vCPUs (Intel Xeon).", "r²SCAN+rVV10 single point of a slab in our DFT code, 3 runs (20 to 44 atoms): 43 to 172 s each on 16 vCPUs (Intel Xeon)."]}